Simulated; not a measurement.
{"formula": "NiInHfSe3", "space_group": "Cmcm", "property": "magnetic ground state among collinear orders", "method": {"name": "r²SCAN", "program": "dft", "known_error": "On metals of V to Ni other than oxides and halides in our tests, it told rightly whether a magnet has a net moment or is an antiferromagnet in 82 of 96, made strong magnets' net moments 14% too large on average, and gave moments to 13 of 22 that have no magnetic order. Its competing phases and elements may have used any of our builds. Put on one zero, their energies agreed within 0.13 meV per atom in nine of ten, but about one magnetic run in fifty ended in another state."}, "notes": ["The moments are spins alone, and a site's is that within a sphere whose radius is about 0.4 of its atom's shortest bond.", "The values with spin–orbit coupling rest on a further run, with no atom moved and the spins started along c. All the others leave it out.", "Plain r²SCAN's moments in the antiferromagnetic metals that we tested were about right where the measured ones are large, but 1 to 2 μB too high where those are about 2 μB or less. Plain r²SCAN also gives moments, small or large, to many metals that have no magnetic order.", "Without a U, r²SCAN can turn an insulating sulfide or selenide with moments into a metal, as r²SCAN did GaV₄S₈ in our tests, though most such metals had no gap in HSE06 either."], "caution": "Some of these results are doubtful; see the notes after them.", "values": {"magnetic_order": "antiferromagnetic", "kind_of_order_is_decided_in_this_method": true, "net_moment_μB_per_formula_unit": 0.0, "site_moments_μB": {"Ni": [0.63, -0.63]}, "with_spin_orbit": {"sizes_of_spin_moments_μB": {"Ni": 0.61}}, "without_it_on_the_same_k_points": {"sizes_of_spin_moments_μB": {"Ni": 0.61}}, "list_of_orders": [{"order": "the ground state's order (spins opposed in all of the Ni–Ni pairs at 3.71 Å, all at 5.07 Å and half at 7.52 Å)", "energy_meV_per_magnetic_atom": -5.9}, {"order": "parallel spins", "energy_meV_per_magnetic_atom": 0}, {"order": "spins opposed in half of the Ni–Ni pairs at 3.71 Å, none at 5.07 Å and 3/4 at 7.52 Å (0.5 μB on Ni)", "energy_meV_per_magnetic_atom": 1.8}, {"order": "spins opposed in none of the Ni–Ni pairs at 3.71 Å, none at 5.07 Å and all at 7.52 Å", "energy_meV_per_magnetic_atom": 1.8}]}, "structure": {"cell": {"a": 3.689, "b": 14.736, "c": 9.996}, "sites": [["Ni", "4c", 0, 0.4654, 0.25], ["In", "4c", 0, 0.7553, 0.25], ["Hf", "4a", 0, 0, 0], ["Se", "4c", 0, 0.0676, 0.25], ["Se", "8f", 0, 0.3723, 0.0541]], "relaxed_in": "r²SCAN", "starting_structure": "a calculated one from the Alexandria database"}, "ground_state": {"method": "r²SCAN", "program": "dft", "energy_above_hull_meV_per_atom": 117}, "notes_on_the_results": {"notes": ["By their coarse meshes of k-points, the list's energies can be several meV off.", "Spins are opposed in all of the Ni–Ni pairs at 3.69 Å and in all at 5.10 Å. The spins form alternating (112) layers, 2.9 Å apart.", "This is the lowest state found from 13 collinear starts. The list's distances and energies, per Ni, are from rougher runs with fewer k-points, on the structure relaxed from parallel spins. With the two compared states relaxed and with the full k-points, this state lies 12.1 meV per Ni below parallel spins. The list leaves out further states, from +3.1 up."]}}